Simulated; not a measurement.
{"formula": "NbMnFeGa", "space_group": "F-43m", "property": "magnetic ground state among collinear orders", "method": {"name": "r²SCAN", "program": "dft", "known_error": "On metals of V to Ni other than oxides and halides in our tests, it told rightly whether a magnet has a net moment or is an antiferromagnet in 82 of 96, made strong magnets' net moments 14% too large on average, and gave moments to 13 of 22 that have no magnetic order. Its competing phases and elements may have used any of our builds. Put on one zero, their energies agreed within 0.13 meV per atom in nine of ten, but about one magnetic run in fifty ended in another state."}, "notes": ["The moments are spins alone, and a site's is that within a sphere whose radius is about 0.4 of its atom's shortest bond.", "The polarisation is averaged over about 0.1 eV.", "Moments that are too large can reverse the polarisation's sign, as they do in iron.", "r²SCAN puts the magnetic metals Cr, Fe and Co too low in energy beside many of their compounds, so one that has been made can seem unstable, most of all where that element is among its competing phases.", "In our tests r²SCAN made most magnetic metals' net moments too large, a few by over half. A weak moment can be several times too large, and even a large one may not be real."], "caution": "Some of these results are doubtful; see the notes after them.", "structure": {"cell": {"a": 6.123}, "sites": [["Nb", "4a", 0, 0, 0], ["Mn", "4c", 0.25, 0.25, 0.25], ["Fe", "4d", 0.75, 0.75, 0.75], ["Ga", "4b", 0.5, 0.5, 0.5]], "relaxed_in": "r²SCAN", "starting_structure": "a calculated one from the Open Quantum Materials Database"}, "values": {"magnetic_order": "ferrimagnetic", "kind_of_order_is_decided_in_this_method": true, "net_moment_μB_per_formula_unit": 5.04, "magnetisation_T": 1.02, "site_moments_μB": {"Nb": -0.7, "Mn": 3.42, "Fe": 2.67, "Ga": -0.04}, "spin_polarisation_at_fermi_level_percent": 13, "list_of_orders": [{"order": "parallel spins on Mn and Fe with Nb opposed", "energy_meV_per_magnetic_atom": 0}, {"order": "spins opposed in 1/4 of the Fe–Mn pairs at 3.06 Å and none of the Mn–Mn pairs at 4.33 Å", "energy_meV_per_magnetic_atom": 51}, {"order": "spins opposed in 1/6 of the Fe–Mn pairs at 3.06 Å and 1/3 of the Mn–Mn pairs at 4.33 Å", "energy_meV_per_magnetic_atom": 80}, {"order": "Fe opposed to Mn (spins opposed in all of the Fe–Mn pairs at 3.06 Å and none of the Mn–Mn pairs at 4.33 Å) (2.4 μB on Mn and 0.9 μB on Fe)", "energy_meV_per_magnetic_atom": 337}]}, "ground_state": {"method": "r²SCAN", "program": "dft", "energy_above_hull_meV_per_atom": 104}, "notes_on_the_results": {"notes": ["By their coarse meshes of k-points, the list's energies can be several meV off.", "This is the lowest state found from ten collinear starts. The list's distances and energies, per Mn or Fe atom, are from rougher runs with fewer k-points, on the structure relaxed from parallel spins. With the two compared states relaxed and with the full k-points, the best other state of short period whose large spins aren't parallel (spins opposed in half of the Fe–Mn pairs at 3.06 Å and half of Mn–Mn at 4.33 Å) lies 95 meV per Mn or Fe atom higher. An order that turns over less often, as with two layers up and two down, or unevenly, as with one spin in four, lies closer to parallel spins, at +51 meV per Mn or Fe atom in the rougher runs, but isn't counted as the best other state. At least one more order whose period is longer than the shortest in its direction lies closer too, and isn't counted either. The list leaves out further states, from +98 up."]}}